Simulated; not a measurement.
{"formula": "CuSO4·5H2O", "space_group": "P-1", "property": "relaxed structure and ground state", "method": {"name": "rev-vdW-DF2", "program": "VASP 6.6.1", "in_general": "The crystal is relaxed with density functional theory in VASP, a plane-wave PAW code, using rev-vdW-DF2, a nonlocal van der Waals functional, with spin. DFT starts from a learned potential's guess (PET-MAD or PET-OMat) where that lies near the starting structure, and from the starting structure too where the guess goes far. A few collinear magnetic orders are tried wherever a moment survives, and the relaxation keeps the starting symmetry unless such an order lowers it. All this is at 0 K, for perfectly ordered crystals, without zero-point energy, spin–orbit coupling or a Hubbard U. VASP gives the energies, forces and stresses, and our own optimiser moves the atoms and the cell, with the stress corrected for the finite cutoff."}, "values": {"volume_Å3_per_atom": 8.62, "density_g_per_cm3": 2.29, "formation_energy_eV_per_atom": -1.067, "band_gap_eV": 0.91, "least_direct_gap_eV": 0.95, "magnetic_order": "ferromagnetic", "net_spin_moment_μB_per_formula_unit": 1.0, "largest_atomic_spin_moment_μB": 0.69}, "structure": {"cell": {"a": 5.983, "b": 6.023, "c": 10.768, "alpha": 77.8, "beta": 82.35, "gamma": 73.21}, "sites": [["Cu", "1a", 0, 0, 0], ["Cu", "1g", 0, 0.5, 0.5], ["H", "2i", 0.0664, 0.2036, 0.7034], ["H", "2i", 0.1279, 0.3052, 0.093], ["H", "2i", 0.1547, 0.6428, 0.8818], ["H", "2i", 0.2322, 0.7849, 0.5114], ["H", "2i", 0.2388, 0.6081, 0.6466], ["H", "2i", 0.3135, 0.8855, 0.3097], ["H", "2i", 0.321, 0.1761, 0.6248], ["H", "2i", 0.3464, 0.0885, 0.3727], ["H", "2i", 0.3298, 0.1907, 0.8716], ["H", "2i", 0.4217, 0.9007, 0.8867], ["S", "2i", 0.3891, 0.4997, 0.2174], ["O", "2i", 0.014, 0.7265, 0.9314], ["O", "2i", 0.1381, 0.6953, 0.5763], ["O", "2i", 0.148, 0.2089, 0.6173], ["O", "2i", 0.2219, 0.7392, 0.192], ["O", "2i", 0.2828, 0.0405, 0.8906], ["O", "2i", 0.3453, 0.3812, 0.3507], ["O", "2i", 0.3722, 0.3525, 0.1248], ["O", "2i", 0.3819, 0.9137, 0.3817], ["O", "2i", 0.3646, 0.4711, 0.7987]], "relaxed_in": "rev-vdW-DF2", "starting_structure": "a calculated one from the Materials Project", "before_relaxation": {"space_group": "P-1", "cell": {"a": 5.971, "b": 6.057, "c": 10.837, "alpha": 77.61, "beta": 82.36, "gamma": 72.98}, "sites": [["Cu", "1a", 0, 0, 0], ["Cu", "1g", 0, 0.5, 0.5], ["H", "2i", 0.0646, 0.2029, 0.7028], ["H", "2i", 0.1204, 0.3038, 0.0991], ["H", "2i", 0.1644, 0.6391, 0.8808], ["H", "2i", 0.2358, 0.7827, 0.5094], ["H", "2i", 0.2543, 0.6005, 0.6419], ["H", "2i", 0.3062, 0.9056, 0.3048], ["H", "2i", 0.3226, 0.1673, 0.6273], ["H", "2i", 0.3368, 0.1042, 0.3695], ["H", "2i", 0.3431, 0.1832, 0.8766], ["H", "2i", 0.4307, 0.8949, 0.8927], ["S", "2i", 0.3771, 0.5081, 0.215], ["O", "2i", 0.0192, 0.7419, 0.9169], ["O", "2i", 0.1484, 0.6884, 0.5745], ["O", "2i", 0.1497, 0.2063, 0.6179], ["O", "2i", 0.2046, 0.7436, 0.1898], ["O", "2i", 0.2965, 0.0344, 0.9039], ["O", "2i", 0.3361, 0.3913, 0.3482], ["O", "2i", 0.3619, 0.3593, 0.1246], ["O", "2i", 0.3739, 0.93, 0.3772], ["O", "2i", 0.3785, 0.4588, 0.8023]]}}, "measured": ["Measured at an unlisted temperature: a = 5.986 Å, b = 6.141 Å, c = 10.736 Å, α = 77.33°, β = 82.27° and γ = 72.57° (Bacon and Titterton, Zeitschrift für Kristallographie, 1975; COD 9008253). The relaxed volume is 1.2% smaller. In the measured cell, the relaxed fractional coordinates put every atom within 0.20 Å of its measured place."], "notes_on_the_results": {"notes": ["Relaxed CuSO₄·5H₂O: space group P-1, 42 atoms in the primitive cell, 8.62 Å³ per atom, 2.29 g/cm³", "Neighbours: Cu1 and Cu2 have 6 O (4 at 1.92 to 1.98 and 2 at 2.47 to 2.58 Å). H1, H5, H6 and H9 have 1 O at 0.99 to 1.00 Å, and face 1 O at 1.76 to 1.91 Å (O–H···O 149 to 167°). H2, H3, H4, H7, H8 and H10 have 1 O at 1.00 to 1.01 Å, and face 1 O at 1.66 to 1.73 Å (O–H···O 168 to 176°). S has 4 O (2 at 1.49, 1 at 1.50 and 1 at 1.52 Å). O1, O2, O3 and O5 have 2 H at 0.99 to 1.01 Å (108 to 112° apart) and 1 Cu at 1.92 to 1.98 Å. O4 and O6 have 1 S at 1.49 Å and 1 Cu at 2.47 to 2.58 Å (S–O–Cu 127 to 136°). O7 and O9 have 1 S at 1.50 to 1.52 Å. O8 has 2 H at 0.99 and 1.00 Å (106° apart).", "The strongest bonds, judged by their lengths, form separate CuH₈S₂O₁₂, CuO₄H₈ and H₂O groups, and the shortest contact between those is H–O at 1.66 Å. Between atoms other than H it is Cu–O at 2.58 Å.", "DFT ends in this structure both from the starting structure and from a learned potential's guess.", "Formation energy: −1.067 eV per atom, from fcc Cu (space group Fm-3m), H₂ molecules, orthorhombic S₈ (space group Fddd) and O₂ molecules.", "Magnetism: undecided, since a doubled cell would be over our limit of 80 atoms, and so spins that are one cell apart couldn't be opposed, as in Cu–Cu pairs at 5.98 Å and Cu–Cu pairs at 6.02 Å. The results here are for the lowest order that was found without doubling the cell, which is ferromagnetic, with a net moment of 1.00 μB per formula unit (μ₀M = 0.064 T). There too, the lowest states are too close to rank with confidence. The moments within atomic spheres, whose radii are about 0.4 of each atom's shortest bond and so grow with it, are Cu1 0.69, Cu2 0.67, O1 0.03, O2 0.04, O3 0.04, O5 0.03 μB.", "This is the lowest state found from three collinear starts. On the structure relaxed from parallel spins, rougher runs with fewer k-points give the states these energies in meV per Cu, by the share of Cu1–Cu2 pairs that are opposed: parallel, 0; all at 5.59 Å, +0.1; no moments, +305. With each relaxed and with the full k-points, the best other state lies 0.1 meV per Cu higher. In the list, the state at +305 is a metal.", "Band gap (rev-vdW-DF2): 0.91 eV, from the top of the valence bands at Γ in the majority spin to the bottom of the conduction bands at the zone-boundary point k = (0.5, 0, 0) in the other. The least direct gap within one spin is 0.95 eV, at the zone-boundary point k = (0.5, 0, 0). Here k is in the reciprocal axes of the conventional cell."]}, "run_times": {"this_calculation": ["The learned potential PET-MAD, first guess at the structure, which DFT may not use (42 atoms): 33 s on 4 vCPUs (AMD EPYC).", "VASP, rev-vdW-DF2 single point, 7 runs (42 atoms): from 2.3 min (32 k-points, spin-polarised, light settings) to 14 min (96 k-points, spin-polarised) on 32 vCPUs, summing to 36 min.", "The learned potential PET-OMat, finite-difference Hessian to precondition DFT's relaxation, 4 runs (42 atoms): 18 to 33 s each on 4 vCPUs, summing to 91 s.", "VASP, rev-vdW-DF2 relaxation, 4 runs (42 atoms, spin-polarised): from 14 min (60 k-points, 3 steps) to 28 min (18 k-points, 11 steps) on 32 vCPUs, summing to 84 min.", "VASP, rev-vdW-DF2 single point with band energies (42 atoms, 60 k-points, bands at 317 k-points, spin-polarised): 26 min on 32 vCPUs (Intel Xeon).", "Together these used 78 vCPU-hours."]}}